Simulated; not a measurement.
{"what": "Modifying a surface, as before an etch: O replaced by 2 Br, on bare wurtzite ZnO(10-10)", "coverage": "8 exchanges in the cell, which is 6.0 per nm², or 1 for each (1×1) cell of the unreconstructed face", "series": "The coverage changes, through 1, 2, 4, 6 and 8 in the cell.", "method": "Plane-wave PAW DFT in our DFT code, with a smooth cutoff centred on 570 eV, a Γ-centred 2×2 mesh, a dipole correction, and Gaussian smearing of 0.02 eV, extrapolated to zero. Slabs and gases were relaxed in r²SCAN+rVV10. RPBE, rev-vdW-DF2 and HSE06 are single points on the r²SCAN+rVV10 structures and lattice, and of those only rev-vdW-DF2 has dispersion. The cell keeps the untreated lattice, so a modified layer can be strained. Energies have no zero-point, thermal or spin–orbit terms, and none is a barrier. Each slab's energy had a search for lower electronic states, spin-polarised ones included (a lighter one in HSE06). Each gas is the lowest of a few shapes, in each functional's own lowest spin, which needn't be the measured ground state.", "starting_surface": "Zn₆₄O₆₄, over 134.1 Å². The slab was cut from the bulk crystal, with 4 bilayers, of which the lowest 2 are held. Its back is bare and relaxed.", "search": "Basin hopping with short anneals, on the learned potentials PET-MAD-XS and PET-MAD-S (1.6), which have no spin, tried 33,613 structures, with the added atoms on the surface, in its bonds and beneath it. From the lowest, 200 more were tried on another learned potential. The lowest structures at a lower coverage (repeated at other sites) and with other added elements were also tried here, first on a learned potential. The surface's own atoms could move, but none was added or lost beyond the exchange, which fixes only the net composition. A structure didn't count if a molecule had come off, if two like added atoms had bonded, if one lay among the held atoms, or if it stood over 6 Å above the starting top. DFT calculated 20 of them and relaxed 11, with PET-MAD-S choosing the optimiser's steps. The lowest in this cell needn't be the real surface's form, nor one that it can reach.", "known_errors": "This surface's values haven't been checked against measurements. On elemental metals, r²SCAN+rVV10 overbound 14 measured adatoms by a mean 12% of their bonds (0.41 eV), and RPBE erred by 5%. Against nine measured enthalpies of reactions among main-group gases, the bare electronic energies were off by a mean 2% (0.16 eV) in r²SCAN+rVV10, 8% in RPBE, 5% in rev-vdW-DF2 and 2% in HSE06. Against four of tungsten's fluorides, which also lack spin–orbit coupling, r²SCAN+rVV10 overbound by a mean 7% (0.9 eV). Removal energies haven't been checked against measurements, and aren't etch rates. They can jump by several eV between coverages, with how well the hole heals. Of about 1,600 whose remaining atoms another calculation also reached, a fifth were over 10% lower with the rest in its lowest known form. RPBE's removal energies can be far below the others'. In one test each on Si, TiN and HfO₂, relaxing the slabs in RPBE at its own volume raised them by 1, 5 and 19% (up to 0.65 eV), which closed under a fifth of that difference. A second search, twice as hard and from another seed, ended over 0.05 eV a cell above or below the first in 3 of 78 plain overlayers, and in 33 of 76 rebuilt layers. Those 33 differed by a median 3% of the mean reaction energy (0.04 eV), and four by over 10%. On the same structures and one k-point, VASP differed from our DFT code by a mean 0.7% in both 173 reaction energies (0.01 eV) and 100 removal energies (0.03 eV). Lower structures can still have been missed. A rebuilt layer's shift of levels depends on the structure that its search ended in, which all the methods share. In 76 such layers a second search moved it by a mean 22% (0.24 eV) in r²SCAN+rVV10, and by up to 2 eV, with a change of sign. It moved 78 plain overlayers' shifts by a mean 4%, and seven of those by 0.05 to 0.5 eV.", "lowest_structure_in_r²SCAN+rVV10": "Back bonds broken in the cell, besides those of the atoms that were exchanged: 0. Added atoms that lie beneath a neighbour: 0. Atoms other than H, N, O, S and halogens that lie over 1.2 Å from the starting places that they best match: 4 Zn (up to 3.9 Å; 4 lifted by over 1.5 Å, and at most 2.4). New bonds among the surface's own atoms: 4 Zn–O.", "reaction_energies_eV (negative is downhill)": [{"reaction": "O(surface) + 2 HBr(g) → 2 Br(surface) + H₂O(g)", "mean_from_the_starting_surface": {"r²SCAN+rVV10": -2.28, "RPBE": -1.44, "rev-vdW-DF2": -2.04, "HSE06": -1.99}, "methods_on_its_sign": "they agree", "mean_from_6_to_8_in_the_cell": {"r²SCAN+rVV10": -1.49, "RPBE": -0.4, "rev-vdW-DF2": -1.27, "HSE06": -1.14}}, {"reaction": "O(surface) + Br₂(g) → 2 Br(surface) + 1/2 O₂(g)", "mean_from_the_starting_surface": {"r²SCAN+rVV10": -0.84, "RPBE": -0.03, "rev-vdW-DF2": -0.5, "HSE06": -0.46}, "methods_on_its_sign": "too near zero to tell"}], "taking_off_an_atom": {"about": "The energy to take one atom of the surface into the gas, alone or with ligands from within 5 Å. PET-MAD-S ranked up to 12 unlike atoms that have enough within that reach, mostly with only their own and the nearest others, and DFT relaxed what the easiest of those left behind. That had no further search, so each value is an upper bound on its reaction's energy in this cell. A lone atom was taken from a modified site. Bonds and moves are net changes, since a like atom can drop into the hole. Only these products were tried.", "from_this_surface": [{"leaves_as": "ZnBr₂(g)", "its_unpaired_electrons_in_r²SCAN+rVV10": 0, "energy_eV": {"r²SCAN+rVV10": 1.54, "RPBE": -0.61, "rev-vdW-DF2": 1.01, "HSE06": 0.52}, "methods_on_the_sign": "they disagree, though the two with dispersion agree", "bonds_cut": {"Zn–Br": 5, "Zn–O": 1}, "net_bonds_gained_by_the_rest": {"Zn–Br": 1}, "its_ligands": "It had 2 of its 2 ligands, but by the net change it left 1 of those behind, and took 1 from other atoms.", "atoms_tried": 4, "largest_move_of_the_rest_Å": 3.08}]}, "the_modified_layer": {"about": "All in r²SCAN+rVV10, as means over each group. For the surface's own atoms, two numbers are the values before and after the modification. Bonds are judged by distance. A back bond joins two of the starting surface's atoms, other than H and terminal groups, and counts as broken once it's 25% longer or another atom has gone into it. ICOHP (more negative for a stronger covalent bond, and not a bond energy) and the bond order ICOBI come from our DFT code's own, still provisional projection, and compare only between bonds of the same elements. Bader's charges are left out where their basins are in doubt. Löwdin's depend on the projection, and show only trends.", "added_atoms": [{"atoms": "12 Br, bonded to 2 Zn", "height_over_those_Å": 1.2, "Bader_charge_e": -0.54, "Löwdin_charge_e": -0.54, "Br–Zn": {"length_Å": 2.433, "range_Å": [2.33, 2.52], "ICOHP_eV": -1.7, "ICOBI": 0.27}}, {"atoms": "4 Br, bonded to 3 Zn", "height_over_those_Å": 1.36, "Bader_charge_e": -0.5, "Löwdin_charge_e": -0.48, "Br–Zn": {"length_Å": 2.546, "range_Å": [2.4, 2.83], "ICOHP_eV": -1.36, "ICOBI": 0.22}}], "lowest_and_highest_added_atom_over_the_starting_top_Å": [-0.73, 3.51], "mean_distance_to_the_nearest_like_added_atom_Å": {"Br": 3.31}, "the_surface's_atoms": [{"atoms": "8 Zn, bonded to 1 Br of the added atoms", "rise_Å": 0.01, "Bader_charge_e": [1.28, 1.23], "change_of_Löwdin_charge_e": -0.03, "back_bonds_an_atom": {"before": 4.0, "kept": 3.0, "lost_in_the_exchange": 1.0}, "kept_back_bonds": {"to": "O", "length_Å": [1.954, 1.962], "ICOHP_eV": [-2.14, -2.04], "ICOBI": [0.268, 0.255]}}, {"atoms": "8 Zn, bonded to 2 Br of the added atoms", "rise_Å": 0.22, "Bader_charge_e": [1.27, 1.2], "change_of_Löwdin_charge_e": -0.07, "back_bonds_an_atom": {"before": 3.5, "kept": 2.5, "lost_in_the_exchange": 1.0}, "kept_back_bonds": {"to": "O", "length_Å": [1.937, 1.986], "ICOHP_eV": [-2.15, -1.92], "ICOBI": [0.28, 0.246]}}, {"atoms": "4 lifted Zn, bonded to 3 Br of the added atoms", "rise_Å": 2.41, "Bader_charge_e": [1.24, 1.11], "change_of_Löwdin_charge_e": -0.1, "back_bonds_an_atom": {"before": 3.0, "kept": 0.0, "lost_in_the_exchange": 3.0, "new": {"O": 1.0}}}], "broken_back_bonds_in_the_cell": 0}, "levels_eV": {"about": "The edges are the highest filled and lowest empty levels on the mesh, from the vacuum over the top face. The whole slab's are often states of its untreated back. They are a thin slab's, which may be surface states, and aren't the bulk's ionisation energy or electron affinity.", "edges": {"r²SCAN+rVV10": {"before": {"whole_slab": [-5.91, -4.65]}, "after": {"whole_slab": [-6.41, -5.79]}}, "HSE06": {"before": {"whole_slab": [-6.7, -4.17]}, "after": {"whole_slab": [-6.91, -5.45]}}}, "rise_of_the_vacuum_level_over_the_held_atoms'_potential": {"r²SCAN+rVV10": 1.29, "RPBE": 1.25, "rev-vdW-DF2": 1.09, "HSE06": 1.44}}, "other_structures": {"others_that_r²SCAN+rVV10_relaxed_to_within_0.01_to_0.2_eV_a_cell": 2, "some_with_other_sites_or_bonds (which needn't be the next lowest)": [{"r²SCAN+rVV10_energy_above_this_one_eV_a_cell": 0.08, "added_atoms": "11 Br bonded to 2 Zn; 2 Br bonded to 3 Zn; 2 Br bonded to 3 Zn, with at least one of those over 0.6 Å above it; 1 Br bonded to 1 Zn. Broken bonds of the surface's own: 1. New ones: 3."}]}, "structure": {"about": "Relaxed in r²SCAN+rVV10, in Cartesian Å, and without its 64 deepest atoms.", "cell": [[12.903, 0.0, 0.0], [0.0, 10.392, 0.0], [0.0, 0.0, 29.0]], "added": ["Br 0.00 0.44 14.83", "Br 6.45 0.44 14.83", "Br 9.68 8.27 14.24", "Br 3.23 8.27 14.24", "Br 9.68 1.53 13.82", "Br 3.23 1.53 13.82", "Br 0.00 7.47 13.50", "Br 6.45 7.47 13.50", "Br 8.08 4.74 12.12", "Br 1.63 4.74 12.12", "Br 4.82 4.74 12.12", "Br 11.27 4.74 12.12", "Br 0.00 1.99 10.86", "Br 6.45 1.99 10.86", "Br 9.68 2.03 10.58", "Br 3.23 2.03 10.58"], "others": ["Zn 11.19 10.04 13.38", "Zn 4.74 10.04 13.38", "Zn 1.72 10.04 13.38", "Zn 8.17 10.04 13.38", "Zn 1.56 7.50 11.52", "Zn 8.01 7.50 11.52", "Zn 4.89 7.50 11.52", "Zn 11.34 7.50 11.52", "O 1.63 9.49 11.50", "O 11.28 9.49 11.50", "O 8.08 9.49 11.50", "O 4.83 9.49 11.50", "Zn 0.00 10.01 10.55", "Zn 6.45 10.01 10.55", "Zn 3.23 10.02 10.52", "Zn 9.68 10.02 10.52", "O 3.23 7.11 10.46", "O 9.68 7.11 10.46", "Zn 6.45 5.13 10.39", "Zn 0.00 5.13 10.39", "Zn 3.23 5.13 10.37", "Zn 9.68 5.13 10.37", "O 6.45 7.08 10.30", "O 0.00 7.08 10.30", "O 0.00 9.72 8.59", "O 6.45 9.72 8.59", "O 3.23 9.67 8.58", "O 9.68 9.67 8.58", "Zn 3.23 7.70 8.57", "Zn 9.68 7.70 8.57", "O 6.45 4.50 8.56", "O 0.00 4.50 8.56", "O 3.23 4.58 8.53", "O 9.68 4.58 8.53", "Zn 0.00 2.51 8.51", "Zn 6.45 2.51 8.51", "Zn 6.45 7.75 8.49", "Zn 0.00 7.75 8.49", "Zn 3.23 2.59 8.33", "Zn 9.68 2.59 8.33", "Zn 1.62 10.33 7.66", "Zn 4.83 10.33 7.66", "Zn 8.07 10.33 7.66", "Zn 11.28 10.33 7.66", "Zn 1.59 5.19 7.61", "Zn 4.86 5.19 7.61", "Zn 8.04 5.19 7.61", "Zn 11.31 5.19 7.61", "O 4.83 7.14 7.56", "O 8.08 7.14 7.56", "O 11.28 7.14 7.56", "O 1.63 7.14 7.56", "O 1.59 1.92 7.53", "O 4.87 1.92 7.53", "O 8.04 1.92 7.53", "O 11.32 1.92 7.53"]}, "run_times": ["r²SCAN+rVV10 relaxation of the starting surface in our DFT code, with other functionals' single points (128 atoms): 846 s on 16 vCPUs (AMD EPYC).", "r²SCAN+rVV10 relaxations of a gas in our DFT code, with other functionals' single points, 5 runs (2 to 3 atoms): 143 to 800 s each on 8 vCPUs (AMD EPYC).", "relaxations with the treatment undone, on the learned potential PET-MAD-S (1.6): 116 s on 16 vCPUs (AMD EPYC).", "HSE06 single points in our DFT code, from r²SCAN+rVV10's states, 2 runs (128 to 136 atoms): 46 to 71 s each on one H200.", "basin hopping on the learned potentials PET-MAD-XS and PET-MAD-S (1.6), 2 runs (136 atoms): 2,817 to 3,383 s each on 16 vCPUs (AMD EPYC, Intel Xeon).", "random changes to structures, with no calculation: 6 s on 4 vCPUs (AMD EPYC).", "relaxations with a learned potential, and not DFT, 4 runs (136 atoms): 1 to 26 s each on one shared H100.", "r²SCAN+rVV10 relaxations of a coverage's candidates in our DFT code, with other functionals' single points (136 atoms): 2,350 s on 16 vCPUs (AMD EPYC).", "r²SCAN+rVV10 relaxations of the surfaces that products leave behind, in our DFT code, with other functionals' single points (133 atoms): 702 s on 16 vCPUs (AMD EPYC)."]}